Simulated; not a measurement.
{"formula": "TiGeO4", "space_group": "Cmmm", "property": "point defect", "of": {"defect": "Al on Ti's site"}, "method": {"name": "HSE06 supercell at one k-point, with the atoms held where r²SCAN left them after a search in PBEsol, and corrected for its size", "program": "VASP 6.6.1, with our DFT code for the band gap and the permittivities, and pydefect 0.10.1 for the correction", "known_error": "Only two deep acceptors' levels were checked, which were 0.06 and 0.13 eV deeper than measured; it binds localised holes less deeply than our study in r²SCAN, by up to 2 eV in the widest gaps."}, "notes": ["Charges from +1 to −1 were calculated, in a supercell of 78 atoms whose images lie 9.5 Å apart. There, at one mean-value k-point, away from Γ, VASP relaxed nine defect structures with PBEsol, and then, with r²SCAN, the best at each charge that the defect held. A relaxation stops, often at its first step in the second functional, once it is predicted to gain under 4 meV more in the first or 8 meV in the second, and that gain is counted. One that runs out of steps may have up to 50 meV left. The size correction (after Kumagai and Oba) uses a static permittivity of 23 to 109 by axis.", "Only the nearest neighbours are listed, so longer bonds may be left out.", "In such a compound of Ti, HSE06's gap may be too wide as well as too narrow, and the levels' depths err with it.", "The remaining notes are on the crystal's structure and ground state.", "The gap in r²SCAN is typically 20 to 30% too narrow, by our tests."], "caution": "Some of these results are doubtful; see the notes after them.", "values": {"host_band_gap_eV": 2.9, "stable_charges": [0, -1], "further_charges_may_be_stable": true, "transition_levels": [{"charges": "0/-1", "above_valence_band_eV": null, "below_conduction_band_eV": null}]}, "structure": {"cell": {"a": 6.384, "b": 6.42, "c": 2.894}, "sites": [["Ti", "2a", 0, 0, 0], ["Ge", "2c", 0.5, 0, 0.5], ["O", "4h", 0.2002, 0, 0.5], ["O", "4i", 0, 0.3098, 0]], "relaxed_in": "r²SCAN", "starting_structure": "a calculated one, made by putting other elements into a structure from the Materials Project or the Crystallography Open Database and relaxing it with the learned potential PET-OMat"}, "ground_state": {"method": "r²SCAN", "program": "our DFT code", "energy_above_hull_meV_per_atom": 15, "magnetic_order": "none"}, "notes_on_the_results": {"notes": ["VASP then ran HSE06 on two of the defect's structures and on the perfect cell, with the atoms held. Those are the states that were stable in r²SCAN or might become so, and the hybrid hasn't tested any other charge. The valence-band top is the perfect cell's highest level, moved by r²SCAN's step from its k-point to the true top, and the gap of 2.9 eV is HSE06's by our DFT code.", "As the Fermi level rises through the gap, the defect's charge goes from 0 to −1. (0/−1) isn't settled: at a charge of 0, the study in r²SCAN, with self-interaction taken out, traps its hole, and the hybrid binds it less than that study does, and by under 0.6 eV if at all, on a structure from that study. It isn't known whether the defect can turn positive.", "Counting from the valence-band top, the study from r²SCAN's energies, in the same gap, has (0/−1) at 0.41 eV. That study's energy at a charge of 0 isn't plain r²SCAN's, whose self-interaction tends to spread a carrier. The trapped hole's energy is taken from its orbital, as calculated in the same structure without that carrier.", "At a charge of −1, it has 6 O at 1.90 to 1.95 Å, where Ti had 6 O at 1.93 to 1.99 Å.", "With self-interaction taken out, the study in r²SCAN traps a hole 0.41 eV from the valence-band top, at a charge of 0. Methods can differ by half an eV or more on such a carrier, even on one structure.", "These further numbers aren't settled. A state at a charge of 0 isn't counted, since a carrier is bound less than in r²SCAN with its self-interaction taken out. If it is counted, then by HSE06's own states, at 0 and −1, (0/−1) lies 0.21 eV above the valence-band top.", "No starting structure put a second hole into the first one's distortion, so a state with two may lie lower than any here, which would deepen its level or add one."]}, "run_times": {"this_property": ["Our DFT code, r²SCAN single point (6 atoms, 144 k-points): 5 s on 4 vCPUs (Intel Xeon 6975P-C).", "Our DFT code, HSE06 single point with band energies (6 atoms, 200 k-points, bands at 1 k-point): 20 s on 16 vCPUs (Intel Xeon).", "Our DFT code, r²SCAN single point with band energies (6 atoms, 432 k-points, bands at 4 k-points): 5 s on 4 vCPUs (AMD EPYC 9R45).", "Our DFT code, r²SCAN DFPT Γ-point phonons, permittivity and Born charges with their ground state (6 atoms, 252 k-points, further k-points of its own for the field's response): 43 s on 4 vCPUs (Intel Xeon 6975P-C).", "Our DFT code, r²SCAN DFPT Γ-point phonons with their ground state (6 atoms, 1,000 k-points): 91 s on 4 vCPUs (Intel Xeon Platinum 8488C).", "pydefect, finite-size charge corrections, 16 runs: 2 to 4 s each on 4 vCPUs, summing to 43 s.", "Its runs, timed or not, include those on the perfect crystal, and the semilocal search for the defect's structures."]}}